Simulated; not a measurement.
{"subject": "Diffusion of one Na adatom on fcc Co(111)", "series": ["Adatoms on fcc Co(111), in which the adatom changes", "Na adatoms on metals' close-packed faces, in which the substrate's metal changes"], "substrate": "The cell has Co₆₄ and one adatom, in 10.06 × 10.06 Å at 60°, and is 21.9 Å high. It was cut from the fcc crystal (a = 3.557 Å in RPBE), with close-packed rows along x, and its lowest 32 atoms are held. In RPBE the slab's moments of over 0.3 μB are all parallel. The clean slab was relaxed in each semilocal method, also from one random shake, which found nothing lower by over 0.02 eV. No other reconstruction was tried, whatever the real face does.", "method": {"RPBE": "Plane-wave PAW in the DFT code, with a cutoff of 420 eV (the middle of a smooth one), 3 × 3 k-points centred on Γ, Gaussian smearing of 0.15 eV extrapolated to zero, and a dipole correction. Spin is collinear, with a free moment. Each site and saddle is converged to 0.03 eV/Å on DFT's own forces, and each saddle's DFT curvature along its path is negative or nearly zero, unless a doubt says otherwise. Forces had an SCF tolerance of 1e-6 eV an atom, which is looser than the default. Each energy had the default, and the program's search for lower electronic states. In a magnetic slab that search keeps the order of the slab's moments.", "r²SCAN+rVV10": "Converged in the same way at its own lattice constant (-1.5%), with a cutoff of 510 eV. Its points began at RPBE's, and it had no search of its own for other sites or paths.", "search": "The learned potential PET-OMat-S v1.0.0, corrected to this case's 13 RPBE points, proposed the structures. From 6 unlike places it found 2 sites and traced 1 path between sites, and 6 exchanges with one surface atom, of which DFT followed the lowest if it came within about 0.6 eV of the hops. Every energy here is DFT's, but which sites a saddle joins, and the stability of each point in other directions, rest on that corrected potential. An exchange that DFT didn't follow can still end far below the adatom's lowest site.", "left_out": "The energies have no zero-point or thermal part, and no spin–orbit coupling. The cell is neutral, and the surface has no defects but those named."}, "known_errors": ["Against 87 measured barriers on flat faces, mostly of metals, r²SCAN+rVV10's median error is 26% (0.08 eV), more often too high than too low, which misses our mark of 20%. Between cases that share an adatom or a substrate and differ by over 0.1 eV, it has the right order in 169 of 186 pairs, with a mean error of 47% of the mean difference. The measurements have errors too, and those of different laboratories sometimes differ severalfold. On the 67 that all three have, the median errors are 25% in r²SCAN+rVV10, 26% in PBEsol and 19% in RPBE.", "Against 26 measured adsorption energies of metal atoms, nearly all on metals, r²SCAN+rVV10's median error is 26% (0.53 eV; always guessing the measured median gives 15%), and it binds too strongly in 21. That misses our mark of 10%.", "A harder search from other starts, begun on another potential, was made for 24 random cases of this sort. It changed none of 31 barriers by over 0.03 eV, and 2 more had a value in only one of the searches. Rearranged structures are only met by chance, and it met one over 0.1 eV below the usual search's lowest in 1 of those cases. In one its lowest site was 1.6 eV (20%) higher.", "In 15 random cases on flat metals, two more layers with a finer k-mesh and more vacuum changed barriers by a mean of 0.01 eV (2% of their mean size) and at most 0.03 eV, and adsorption energies by a mean of 0.04 eV (1% or less of their mean size) and at most 0.14 eV. In 1 case the larger cell gave no barrier. In one more the two cells' lowest sites were unlike structures, 2.8 eV apart.", "In 11 random cases on flat metals, a wider cell changed barriers by a mean of 0.01 eV (3% of their mean size) and at most 0.07 eV, and adsorption energies by a mean of 0.04 eV (1% of their mean size) and at most 0.11 eV. In one more the two cells' lowest sites were unlike structures, 1.1 eV apart."], "meanings": "An adsorption energy is from the clean slab and the free atom, and is negative where the atom binds. A barrier for hopping is the highest saddle on the lowest route that was found from the adatom's lowest site to a copy of it, less that site's energy. A structure counts as rearranged, and not as a site, if an atom of the slab has left its place, or if the adatom lies over 2 Å below where it would touch the slab from above (by covalent radii).", "doubts": ["Some of these results are doubtful; see the notes after them."], "energies_eV": {"barrier for hopping, in the easiest direction": {"RPBE": 0.004, "r²SCAN+rVV10": 0.007}, "adsorption energy": {"RPBE": -1.964, "r²SCAN+rVV10": -2.497}}, "rates_per_second": {"about": "At 25, 100, 250 and 400 °C, for crossing one copy of that saddle from the site that its barrier counts from, by transition-state theory with no tunnelling or recrossing. The prefactors haven't been checked against measurements, and an error of 0.1 eV in a barrier changes a rate 49-fold at 25 °C and 5.6-fold at 400 °C.", "hopping, in the easiest direction": {"prefactor": "6.2e12, 7.8e12, 1.1e13, 1.4e13 (assumed to be kT/h, so these rates may be tenfold off or more)", "RPBE": "5.3e12, 6.9e12, 1.0e13, 1.3e13", "r²SCAN+rVV10": "4.7e12, 6.3e12, 9.3e12, 1.2e13"}}, "routes_in_RPBE": {"barrier for hopping, in the easiest direction": "Routes of this height span the whole plane. On the corrected potential one of them has 2 moves, of 1.5 and 1.2 Å, and advances by (-1.3, -2.2) Å."}, "sites_and_saddles_in_RPBE": {"lowest site": {"place": "0.2 Å from an fcc hollow (above no atom of the second layer)", "nearest_neighbours_A": "1 Co at 2.88, 1 Co at 2.98, 1 Co at 3.04", "height_over_the_clean_slab's_outermost_atom_A": 2.56, "most_displaced_atom_of_the_slab": "Co, by 0.03 Å", "adatom's_Bader_charge_e": 0.79, "adatom's_Hirshfeld_moment_muB_along_the_top_layer's": -0.06, "change_in_the_work_function_eV": -1.58, "atoms_around_the_adatom_A": "Na 0.00 0.00 0.00; Co 1.05 -0.71 -2.59; Co -0.21 1.48 -2.57; Co -1.47 -0.70 -2.57; Co 2.29 1.47 -2.54; Co -0.21 -2.87 -2.54; Co -2.72 1.47 -2.55"}, "saddle of the hop": {"energy_over_the_lowest_site_eV": 0.004, "place": "a bridge", "nearest_neighbours_A": "1 Co at 2.87, 1 Co at 2.91, 1 Co at 3.30, 1 Co at 3.40", "height_over_the_clean_slab's_outermost_atom_A": 2.57, "most_displaced_atom_of_the_slab": "Co, by 0.03 Å", "adatom's_Bader_charge_e": 0.79, "adatom's_Hirshfeld_moment_muB_along_the_top_layer's": -0.06, "change_in_the_work_function_eV": -1.59, "adatom's_rough_share_of_the_motion_along_the_path": 1.0, "atoms_around_the_adatom_A": "Na 0.00 0.00 0.00; Co 0.54 -1.08 -2.60; Co -0.72 1.11 -2.59; Co 1.78 1.09 -2.56; Co -1.97 -1.07 -2.55; Co 3.05 -1.08 -2.55; Co 0.53 3.27 -2.55; Co -0.72 -3.25 -2.56"}}, "clean_surface": {"work_function_eV": {"RPBE": 4.82, "r²SCAN+rVV10": 5.2}, "top_layer's_d_band_centre_from_the_Fermi_level_eV": {"RPBE": {"Co": -1.34}}, "largest_Hirshfeld_moment_of_an_atom_muB": {"RPBE": 1.76, "r²SCAN+rVV10": 1.86}}, "free_atom": {"moment_muB": {"RPBE": 1.0, "r²SCAN+rVV10": 1.0}}, "notes_on_the_results": {"doubts": ["A barrier this small isn't resolved, and says only that the surface is flat to within about 0.01 eV."]}, "run_times": ["r²SCAN+rVV10 relaxation of a bulk metal in the DFT code (1 atoms): 13 s on 8 vCPUs (AMD EPYC).", "r²SCAN+rVV10 relaxation of a clean slab (64 atoms): 470 s on 16 vCPUs (AMD EPYC).", "RPBE relaxation of a bulk metal in the DFT code (1 atoms): 6 s on 8 vCPUs (AMD EPYC).", "RPBE relaxation of a clean slab, 2 runs (64 atoms): 52 to 285 s each on 16 vCPUs (Intel Xeon).", "search for sites and paths on the learned potential PET-OMat-S v1.0.0 (65 atoms): 137 s on 8 vCPUs (AMD EPYC).", "RPBE single points that steer the search in the DFT code, 3 runs (65 atoms): 12 to 17 s each on one H100.", "search for sites and paths on the learned potential PET-OMat-S v1.0.0, corrected to the DFT points so far, 4 runs (65 atoms): 46 to 193 s each on 8 vCPUs (AMD EPYC, Intel Xeon).", "RPBE points that settle a minimum, and its search for lower states, in the DFT code, 2 runs (65 atoms): 28 to 32 s each on one H100.", "RPBE points that settle a saddle, and its search for lower states, in the DFT code, 2 runs (65 atoms): 25 to 38 s each on one H100.", "RPBE single point of a clean slab, with the search for lower states, in the DFT code (64 atoms): 154 s on 16 vCPUs (AMD EPYC).", "RPBE states of a free atom in the DFT code (1 atoms): 10 s on 8 vCPUs (AMD EPYC).", "RPBE single points for the adatom's vibrations in the DFT code, 2 runs (65 atoms): 25 to 26 s each on one H100.", "r²SCAN+rVV10 single point of a clean slab, with the search for lower states, in the DFT code (64 atoms): 532 s on 16 vCPUs (Intel Xeon).", "r²SCAN+rVV10 states of a free atom in the DFT code (1 atoms): 128 s on 8 vCPUs (Intel Xeon).", "r²SCAN+rVV10 points that settle a minimum, and its search for lower states, in the DFT code, 2 runs (65 atoms): 32 to 33 s each on one H100.", "r²SCAN+rVV10 points that settle a saddle, and its search for lower states, in the DFT code (65 atoms): 52 s on one H100."]}